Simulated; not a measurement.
{"formula": "NaSbS2", "space_group": "C2/c", "property": "infrared spectrum", "method": {"name": "r²SCAN, from the harmonic vibrations at Γ and the Born charges", "program": "dft", "known_error": "In our tests of r²SCAN on 200 measured infrared and Raman lines of 41 crystals, half of the frequencies were within 1.6% and nine in ten within 7%, soft ones worst, but no intensity was compared with a measurement."}, "notes": ["By symmetry, the optical modes are 5Ag + 7Bg, seen in Raman spectra alone; and 4Au + 5Bu, seen in infrared spectra alone.", "Only a few kinds of bond are examined in naming a mode's motion, so it may also stretch others.", "The lines are at their harmonic, transverse frequencies. Stability away from Γ wasn't calculated. Intensities are areas, averaged over directions and for a mole of the formula as it's written. A relative one has the largest as 100, and is null where symmetry forbids the line. Brackets give the direction of the field that is absorbed. Only the main shares of the kinetic energy are given.", "The values leave out spin–orbit coupling.", "The remaining notes are on the crystal's structure and ground state.", "The gap in r²SCAN is typically 20 to 30% too narrow, by our tests."], "structure": {"cell": {"a": 8.285, "b": 8.328, "c": 6.863, "beta": 124.58}, "sites": [["Na", "4e", 0, 0.1343, 0.25], ["Sb", "4e", 0, 0.6015, 0.25], ["S", "8f", 0.2213, 0.4114, 0.2407]], "relaxed_in": "r²SCAN", "starting_structure": "a measured one from the Crystallography Open Database"}, "values": {"infrared_active_lines": 9, "strongest_line_cm-1": 128, "its_intensity_km_per_mol": 533, "total_intensity_km_per_mol": 1724, "highest_polar_longitudinal_frequency_cm-1": 342, "lines": [{"frequency_cm-1": 56, "symmetry": "Bg", "relative_intensity": null, "raman_active": true, "kinetic_energy": "Sb 89%"}, {"frequency_cm-1": 78, "symmetry": "Bu (⊥ b)", "relative_intensity": 50, "raman_active": false, "kinetic_energy": "S 47%, Sb 31%, Na 22%"}, {"frequency_cm-1": 80, "symmetry": "Ag", "relative_intensity": null, "raman_active": true, "kinetic_energy": "Sb 53%, S 31%, Na 16%"}, {"frequency_cm-1": 95, "symmetry": "Bg", "relative_intensity": null, "raman_active": true, "kinetic_energy": "S 45%, Na 44%"}, {"frequency_cm-1": 111, "symmetry": "Bg", "relative_intensity": null, "raman_active": true, "kinetic_energy": "Sb 69%, S 23%"}, {"frequency_cm-1": 121, "symmetry": "Ag", "relative_intensity": null, "raman_active": true, "kinetic_energy": "Na 55%, Sb 28%, S 17%"}, {"frequency_cm-1": 124, "symmetry": "Au (∥ b)", "relative_intensity": 6, "raman_active": false, "kinetic_energy": "Na 72%, Sb 16%"}, {"frequency_cm-1": 128, "symmetry": "Bu (⊥ b)", "relative_intensity": 100, "raman_active": false, "kinetic_energy": "S 54%, Sb 26%, Na 21%", "motion": "stretches Sb–S"}, {"frequency_cm-1": 144, "symmetry": "Bu (⊥ b)", "relative_intensity": 41, "raman_active": false, "kinetic_energy": "Na 83%"}, {"frequency_cm-1": 147, "symmetry": "Bg", "relative_intensity": null, "raman_active": true, "kinetic_energy": "Na 88%"}, {"frequency_cm-1": 165, "symmetry": "Bu (⊥ b)", "relative_intensity": 14, "raman_active": false, "kinetic_energy": "Na 52%, S 48%"}, {"frequency_cm-1": 166, "symmetry": "Bg", "relative_intensity": null, "raman_active": true, "kinetic_energy": "Na 51%, S 47%"}, {"frequency_cm-1": 186, "symmetry": "Ag", "relative_intensity": null, "raman_active": true, "kinetic_energy": "S 68%, Na 28%"}, {"frequency_cm-1": 192, "symmetry": "Au (∥ b)", "relative_intensity": 6, "raman_active": false, "kinetic_energy": "S 84%"}, {"frequency_cm-1": 207, "symmetry": "Bg", "relative_intensity": null, "raman_active": true, "kinetic_energy": "S 84%", "motion": "stretches Sb–S"}, {"frequency_cm-1": 211, "symmetry": "Au (∥ b)", "relative_intensity": 8, "raman_active": false, "kinetic_energy": "S 92%", "motion": "stretches Sb–S"}, {"frequency_cm-1": 224, "symmetry": "Ag", "relative_intensity": null, "raman_active": true, "kinetic_energy": "S 98%", "motion": "stretches Sb–S"}, {"frequency_cm-1": 281, "symmetry": "Bu (⊥ b)", "relative_intensity": 69, "raman_active": false, "kinetic_energy": "S 76%, Sb 24%", "motion": "stretches Sb–S"}, {"frequency_cm-1": 284, "symmetry": "Bg", "relative_intensity": null, "raman_active": true, "kinetic_energy": "S 82%, Sb 18%", "motion": "stretches Sb–S"}, {"frequency_cm-1": 310, "symmetry": "Ag", "relative_intensity": null, "raman_active": true, "kinetic_energy": "S 86%", "motion": "stretches Sb–S"}, {"frequency_cm-1": 317, "symmetry": "Au (∥ b)", "relative_intensity": 30, "raman_active": false, "kinetic_energy": "S 81%, Sb 18%", "motion": "stretches Sb–S"}]}, "ground_state": {"method": "r²SCAN", "program": "dft", "energy_above_hull_meV_per_atom": 0, "magnetic_order": "none"}, "notes_on_the_results": {"notes": ["The Born charges, as means over directions and each element's atoms, are 1.25 for Na, 3.28 for Sb and −2.26 for S. A line's dipole needn't follow from the mean Born charges, since their principal values run from 1.96 to 5.65 for Sb and from −3.69 to −0.88 for S.", "The remaining notes are on the crystal's structure and ground state.", "The crystal's relaxation began in space group P-1 with 8 atoms in the primitive cell, and ended within 0.03 Å of the higher symmetry of space group C2/c."]}, "run_times": {"this_property": ["r²SCAN DFPT Γ-point phonons, permittivity and Born charges with their ground state (8 atoms, 150 k-points, 448-point k-mesh for the density and further k-points of its own for the field's response): 2.0 min on 16 vCPUs (AMD EPYC)."]}}